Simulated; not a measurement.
{"formula": "PdPtZn", "space_group": "Pm", "property": "surface energy and work function", "of": {"face": "(1 0 -1)", "terminations": ["Pd, with Zn at 0.43 Å and Pt at 1.46 Å beneath it as cut", "Zn, with Pd at 1.03 Å beneath it as cut"]}, "method": {"name": "r²SCAN on a slab", "program": "dft", "known_error": "In our r²SCAN tests, work functions were 0.2 eV too low on average and up to 0.7 (37 faces of 16 crystals), and five elements' mean surface energies within 21% of measurement; compounds' are untested."}, "notes": ["The surface stress is rough: in our test on one face of a metal, it went from 0.8 to 1.9 N/m with the mesh and the thickness.", "The slab's two sides differ, so its energy and stress are their means, and any pair of numbers is in the order of the terminations.", "The slab is bare and stoichiometric. A learned potential (PET-OMat) chose its cut and starting positions, from which r²SCAN relaxed it, with its middle held. A reconstruction may have been missed, and no other thickness was tried.", "The values leave out spin–orbit coupling."], "structure": {"cell": {"a": 4.604, "b": 2.826, "c": 6.703, "beta": 97.36}, "sites": [["Pd", "1a", 0, 0, 0], ["Pd", "1a", 0.2793, 0, 0.6509], ["Pt", "1a", 0.5608, 0, 0.2964], ["Pt", "1b", 0.7794, 0.5, 0.6487], ["Zn", "1b", 0.0704, 0.5, 0.3274], ["Zn", "1b", 0.4922, 0.5, 0.9698]], "relaxed_in": "r²SCAN", "starting_structure": "a calculated one from the Alexandria database", "slab": {"atoms": 24, "thickness_A": 16.0, "surface_cell": {"a": 2.83, "b": 7.63, "gamma": 90.0}}}, "values": {"mean_surface_energy_J_per_m2": 1.64, "work_function_eV": [4.54, 4.53], "mean_tensile_surface_stress_averaged_over_directions_N_per_m": 1.5, "outer_atoms_move_out_from_slab_middle_A": [{"Pd": -0.02}, {"Zn": -0.33}]}, "ground_state": {"method": "r²SCAN", "program": "dft", "energy_above_hull_meV_per_atom": 8, "magnetic_order": "none"}, "notes_on_the_results": {"notes": ["The cut breaks 18.6 Pd–Pt (2.70 to 3.01 Å), 18.6 Pd–Zn (2.66 to 2.72 Å) and 18.6 Pt–Zn (2.67 to 2.72 Å) bonds per nm², for the two new faces together.", "Another cut of this face gives 1.64 J/m², as the mean of its two sides."]}, "run_times": {"this_property": ["The learned potential PET-OMat, first guess at the structure, which DFT may not use (6 atoms): 10 s on 4 vCPUs (AMD EPYC).", "The learned potential PET-OMat, screening and relaxations of candidate slabs, 3 runs (at most 112 atoms): from 35 s (1 face) to 3.5 min (13 faces) on 16 vCPUs (AMD EPYC), summing to 5.1 min.", "r²SCAN relaxation in a fixed cell, 5 runs (cell with vacuum): from 19 s (12 atoms, 104 k-points, 4 steps) to 96 s (36 atoms, 39 k-points, 5 steps) on 16 vCPUs, summing to 4.3 min.", "r²SCAN single point, 9 runs: from 15 s (6 atoms, 2,400 k-points) to 78 s (36 atoms, 100 k-points, cell with vacuum) on 16 vCPUs, summing to 5.4 min.", "Together these used 3.9 vCPU-hours.", "These runs were for 5 cuts of its faces together."]}}